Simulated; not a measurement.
{"formula": "Co2NiAl3", "space_group": "P4/mmm", "property": "magnetic ground state among collinear orders", "method": {"name": "r²SCAN", "program": "dft", "known_error": "On metals of V to Ni other than oxides and halides in our tests, it told rightly whether a magnet has a net moment or is an antiferromagnet in 82 of 96, made strong magnets' net moments 14% too large on average, and gave moments to 13 of 22 that have no magnetic order. Its competing phases and elements may have used any of our builds. Put on one zero, their energies agreed within 0.13 meV per atom in nine of ten, but about one magnetic run in fifty ended in another state."}, "notes": ["The moments are spins alone, and a site's is that within a sphere whose radius is about 0.4 of its atom's shortest bond.", "r²SCAN puts the magnetic metals Cr, Fe and Co too low in energy beside many of their compounds, so one that has been made can seem unstable, most of all where that element is among its competing phases.", "Plain r²SCAN's moments in the antiferromagnetic metals that we tested were about right where the measured ones are large, but 1 to 2 μB too high where those are about 2 μB or less. Plain r²SCAN also gives moments, small or large, to many metals that have no magnetic order."], "caution": "Some of these results are doubtful; see the notes after them.", "values": {"magnetic_order": "antiferromagnetic", "kind_of_order_is_decided_in_this_method": true, "net_moment_μB_per_formula_unit": 0.0, "site_moments_μB": {"Co": [0.76, -0.76], "Ni": [0.12, -0.12]}, "list_of_orders": [{"order": "the ground state's order (spins opposed in 2/5 of the Co–Co pairs at 2.85 Å and none at 5.63 Å)", "energy_meV_per_magnetic_atom": -13.7}, {"order": "parallel spins (0.6 μB on Co)", "energy_meV_per_magnetic_atom": 0}, {"order": "spins opposed in 1/5 of the Co–Co pairs at 2.85 Å and none at 5.63 Å", "energy_meV_per_magnetic_atom": 3.5}, {"order": "spins opposed in 1/5 of the Co–Co pairs at 2.85 Å and all at 5.63 Å", "energy_meV_per_magnetic_atom": 10.8}]}, "structure": {"cell": {"a": 2.853, "c": 8.516}, "sites": [["Co", "2g", 0, 0, 0.3322], ["Ni", "1a", 0, 0, 0], ["Al", "1d", 0.5, 0.5, 0.5], ["Al", "2h", 0.5, 0.5, 0.1695]], "relaxed_in": "r²SCAN", "starting_structure": "a calculated one from the Alexandria database"}, "ground_state": {"method": "r²SCAN", "program": "dft", "energy_above_hull_meV_per_atom": 5}, "notes_on_the_results": {"notes": ["By their coarse meshes of k-points, the list's energies can be several meV off.", "Spins are opposed in 2/5 of the Co–Co pairs at 2.85 Å and in 3/4 at 4.04 Å. The spins form alternating (100) layers, 2.9 Å apart.", "This is the lowest state found from 13 collinear starts. The list's distances and energies, per Co, are from rougher runs with fewer k-points, on the structure relaxed from parallel spins. With the two compared states relaxed and with the full k-points, this state lies 22 meV per Co below parallel spins. The list leaves out further states, from +11.2 up.", "In its magnetic order, a distortion strains the crystal by up to 1.3%, which is averaged out in the structure that is given."]}}